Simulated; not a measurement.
{"formula": "SrPd2Al3", "space_group": "P6/mmm", "property": "optical response and colour of a metal", "method": {"name": "r²SCAN", "program": "dft", "known_error": "In our tests on 21 metals, its reflectance near 633 nm missed the measured one by 4 percentage points in the median, but by 19 to 28 in copper, TiN and AuAl₂, and in an earlier test by 38 in VN."}, "notes": ["The spectrum is that of independent particles, without local fields or spin–orbit coupling. The free electrons' damping isn't calculated, but taken as 0.1 eV. The transitions between bands are smeared by 0.1 eV, and their lifetimes, which would smooth peaks and dips, are left out.", "A reflectance is a flat surface's at normal incidence, and the colour is that of its mirror reflection in daylight. They and ε are means over polarisations. The film is free-standing and has that mean ε, and the sunlight is AM1.5G. The sphere is far smaller than the wavelength, and a value for a range is a mean over photon energy.", "The lowest plasmon is taken as the first energy at which ε₁ rises through zero with an ε₂ under 2, or under 5 if that zero is sharp. The strongest peak of energy loss can lie far higher. Over 8 eV ε₁ often grazes zero, so the plasmon can be many eV wide, and another zero could have counted. Its energy hasn't been tested against measurement."], "structure": {"cell": {"a": 9.581, "c": 4.25}, "sites": [["Sr", "1a", 0, 0, 0], ["Sr", "2d", "1/3", "2/3", 0.5], ["Pd", "6l", 0.1833, 0.3666, 0], ["Al", "3f", 0.5, 0, 0], ["Al", "6k", 0.3033, 0, 0.5]], "relaxed_in": "r²SCAN", "starting_structure": "a guess, made by putting other elements into another crystal's structure, and relaxing or resizing it with learned potentials"}, "values": {"unscreened_plasma_energy_of_free_electrons_eV": 4.37, "least_unscreened_plasma_energy_over_polarisations_eV": 3.84, "polarisation_of_plasmon_and_onset": "along c", "lowest_plasmon_eV": 13.7, "interband_onset_eV": null, "reflectance_percent": {"450 nm": 48, "550 nm": 60, "633 nm": 65, "650 nm": 67}, "permittivity_at_633_nm": {"ε1": -9.2, "ε2": 11}, "interband_ε2": {"0.5 eV": 98, "0.75 eV": 59, "1 eV": 35, "1.25 eV": 25, "1.5 eV": 18, "2 eV": 11, "3 eV": 8.6, "5 eV": 5.7}, "plasmonic_quality_−ε1/ε2_at_633_nm": 0.82, "colour_CIELAB": {"L*": 82, "a*": 0, "b*": 10, "C*": 10}, "sunlight_absorbed_by_an_opaque_piece_percent": 32, "daylight_through_a_10_nm_film_percent": 38, "width_of_hyperbolic_range_eV": 0.0, "absorption_of_a_small_sphere_in_water_um2_per_um3": {"400 to 700 nm": 27, "700 to 1350 nm": 4.3}, "mean_interband_ε2_from_800_to_2500_nm": 43}, "ground_state": {"method": "r²SCAN", "program": "dft", "energy_above_hull_meV_per_atom": 3, "magnetic_order": "none"}, "notes_on_the_results": {"notes": ["The free electrons' plasma energy is 4.37 eV (3.8 across c and 5.3 along c). The plasmon is given for light polarised along c, where the crystal conducts best. With the transitions between bands, the lowest plasmon lies at 13.70 eV, where that polarisation's ε₁ rises through zero and ε₂, with the free electrons' part, is 0.78.", "For light polarised along c, the ε₂ of the transitions between bands is already over 1 at 0.3 eV, the lowest energy that is looked at, so no onset is given. A clear window, in which it stays under 1 just above the plasmon, is looked for only where the plasmon lies under 5 eV.", "The absorption of a small sphere of it in water has no strong, clear peak between 0.5 and 5 eV, but rises to 84 μm² per μm³ by 5 eV. The sphere's plasmon needs ε₁ near −3.5 and a small ε₂.", "From 6.97 eV to 7.36 eV, ε₁ is negative for one polarisation and positive for another. But to count as hyperbolic it has to be larger in size than ε₂ in both, and no such range is 0.05 eV wide. Within that stretch it comes nearest at 7.12 eV, where ε is 0.12 + 3.6i across c and −0.83 + 2.9i along c."]}, "run_times": {"this_property": ["r²SCAN single point with independent-particle optics (18 atoms, 250 k-points, 228 bands, k·p interpolation between the k-points): 3.1 min on 4 vCPUs (AMD EPYC)."]}}